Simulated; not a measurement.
{"formula": "C4H4ILiO5", "space_group": "P2_1/c", "property": "refractive index and optical absorption", "method": {"name": "r²SCAN+rVV10 by independent particles, moved to HSE06's gap, without excitons, local fields, phonons or spin–orbit coupling", "program": "dft", "known_error": "In our tests on 54 crystals with direct gaps over 1.2 eV, it missed the refractive index measured below the gap by 3% on average, while Abbe numbers were about a quarter too high, and absorption near the edge was often only half the measured."}, "notes": ["Local fields would lower the index and the absorption most for light polarised perpendicular to its layers. In our tests on four layered semiconductors, that index less the one within the layers was 0.2 to 0.6 too high, so a large birefringence may be half the real one, and a small one many times too small or of the wrong sign. If p, d or f levels of I form a band edge, spin–orbit coupling mixes them, which can brighten a weak or forbidden transition, though not one that parity forbids, and can shrink the spread between polarisations.", "The onsets share the error of HSE06's gap. In our tests on 150 semiconductors to which it gave 1 to 4 eV, HSE06 missed the measured gap by 0.3 eV on average, and was up to about 1 eV too narrow in ionic ones.", "The remaining notes are on the crystal's structure and ground state.", "The gap in r²SCAN+rVV10 is typically 20 to 30% too narrow, by our tests.", "With spin–orbit coupling a gap in r²SCAN+rVV10 is usually too narrow, so it needn't be nearer the real one than the gap without."], "caution": "Some of these results are doubtful; see the notes after them.", "structure": {"cell": {"a": 7.325, "b": 6.651, "c": 15.644, "beta": 107.95}, "sites": [["Li", "4e", 0.1509, 0.0366, 0.4659], ["H", "4e", 0.1264, 0.5809, 0.2027], ["H", "4e", 0.2444, 0.6009, 0.4362], ["H", "4e", 0.3666, 0.1731, 0.0362], ["H", "4e", 0.4538, 0.2237, 0.4696], ["C", "4e", 0.1699, 0.7289, 0.2307], ["C", "4e", 0.1907, 0.7515, 0.3268], ["C", "4e", 0.1989, 0.6917, 0.5817], ["C", "4e", 0.2076, 0.6331, 0.6763], ["O", "4e", 0.0949, 0.6607, 0.048], ["O", "4e", 0.1785, 0.5875, 0.8624], ["O", "4e", 0.2227, 0.5786, 0.3698], ["O", "4e", 0.2999, 0.5951, 0.5437], ["O", "4e", 0.3758, 0.1981, 0.5082], ["I", "4e", 0.3105, 0.1554, 0.2176]], "relaxed_in": "r²SCAN+rVV10", "starting_structure": "a measured one from the Crystallography Open Database"}, "values": {"refractive_index_at_long_wavelengths": 1.75, "electronic_permittivity": 3.06, "refractive_index_at_589_nm": 1.8, "refractive_index_at_589_nm_by_polarisation": {"at 30° from a": 1.63, "at 12° from c": 1.83, "along b": 1.93}, "birefringence_at_long_wavelengths": 0.269, "birefringence_at_589_nm": 0.308, "abbe_number": 18, "onset_of_direct_absorption_at_1_per_μm_eV": 3.65, "onset_above_band_gap_eV": 0.11, "onset_of_direct_absorption_at_10_per_μm_eV": 3.77, "direct_absorption_at_589_nm_per_μm": 0, "efficiency_of_an_ideal_solar_cell_0.5_μm_thick_by_direct_absorption_percent": 0.7}, "ground_state": {"method": "r²SCAN+rVV10", "program": "dft", "energy_above_hull_meV_per_atom": 177, "magnetic_order": "none"}, "notes_on_the_results": {"notes": ["Every transition is moved up by 0.81 eV, which makes the least direct gap 3.64 eV, as in HSE06. The band gap in HSE06 is 3.54 eV, and without phonons nothing is absorbed between the two.", "The transition across r²SCAN+rVV10's least direct gap, at Γ, is weak: its Kane energy 2|p|²/m is 0.21 eV, as a mean over polarisations. That is summed over the 2 transitions within about 0.03 eV of the lowest. The first transition at that point whose mean Kane energy is 1 eV or more lies 2.19 eV higher.", "Some polarisation reaches 1 per μm at 3.64 eV, and at 3.72 eV all of them do, a spread of 0.08 eV. The first polarisation lies along b and the last nearly perpendicular to the ab plane, 90° apart.", "Up to 11 eV, the mean ε₂, smoothed by 0.1 eV, has peaks of 2.4 at 4.1 eV, 2.0 at 6.3 eV and 3.4 at 8.9 eV.", "Spin–orbit coupling, which is left out, narrows the least direct gap by 0.12 eV, and may move the onsets by as much.", "The remaining notes are on the crystal's structure and ground state.", "Its volume ends 7% smaller than in the measured structure from which it began. The calculation leaves out thermal and zero-point expansion.", "The ground state's band edges weren't searched for again with spin–orbit coupling, so its gap with that may be too wide."]}, "run_times": {"this_property": ["HSE06 single point with band energies (60 atoms, 18 k-points, bands at 7 k-points): 53 s on 32 vCPUs (AMD EPYC).", "r²SCAN+rVV10 single point with independent-particle optics (60 atoms, 24 k-points, 303 bands, k·p interpolation between the k-points): 63 s on 16 vCPUs (AMD EPYC).", "r²SCAN+rVV10 single point with independent-particle optics (60 atoms, 24 k-points, 1 k-point for the optics, 89 empty bands): 41 s on 16 vCPUs (AMD EPYC).", "Together these used 56 vCPU-minutes."]}}